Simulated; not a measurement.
{"formula": "LaMnRhSi2", "space_group": "I-4m2", "property": "relaxed structure and formation energy", "method": {"name": "r²SCAN", "program": "dft", "known_error": "On magnetic metals in our tests, it missed measured formation enthalpies by 0.08 eV per atom and volumes by 2% on average. Its competing phases and elements may have used any of our builds. Put on one zero, their energies agreed within 0.13 meV per atom in nine of ten, but about one magnetic run in fifty ended in another state."}, "notes": ["A learned potential took the relaxation's first steps, and DFT finished it. No distortion of lower symmetry was looked for, except any that an order of spins or orbitals brings, so the crystal may be unstable against one.", "The hull is built from a list of measured and predicted phases of these elements, in the same method. Most of those were relaxed by a learned potential and then loosely by DFT, which in a few left the potential's cell as it was.", "In our tests the cohesive energies of 22 transition metals missed by 0.4 eV per atom on average, and a compound carries its elements' errors in proportion.", "The states at the Fermi level are averaged over about 0.1 eV.", "The formation energy is relative to double hcp La, antiferromagnetic δ-Mn (lower in r²SCAN than its usual form), fcc Rh and diamond Si.", "Our list of phases has no other structure of this formula, so none was compared.", "r²SCAN can give a metal moments that are too large, or that the real one lacks, and can choose the wrong order."], "caution": "Some of these results are doubtful; see the notes after them.", "structure": {"cell": {"a": 4.113, "c": 10.518}, "sites": [["La", "2a", 0, 0, 0], ["Mn", "2c", 0, 0.5, 0.25], ["Rh", "2d", 0, 0.5, 0.75], ["Si", "4e", 0, 0, 0.3786]], "relaxed_in": "r²SCAN", "before_relaxation": {"source": "a calculated one, made by putting other elements into a structure from the Materials Project or the Crystallography Open Database and relaxing it with the learned potential PET-OMat", "space_group": "I-4m2", "cell": {"a": 4.143, "c": 10.047}, "sites": [["La", "2a", 0, 0, 0], ["Mn", "2c", 0, 0.5, 0.25], ["Rh", "2d", 0, 0.5, 0.75], ["Si", "4e", 0, 0, 0.3669]]}}, "values": {"formation_energy_eV_per_atom": -0.882, "energy_above_hull_meV_per_atom": 0, "cohesive_energy_eV_per_atom": 5.27, "band_gap_eV": 0.0, "states_at_fermi_level_per_eV_per_atom": 0.41, "unenhanced_sommerfeld_coefficient_mJ_per_K2_per_mol_of_atoms": 0.97, "density_g_per_cm3": 6.59, "volume_Å3_per_atom": 17.79, "magnetic_order": "antiferromagnetic", "kind_of_order_is_decided_in_this_method": true, "net_moment_μB_per_formula_unit": 0.0, "dimensions_of_bonding": 3, "is_polar": false, "nearest_neighbours_Å": {"Mn–Si": 2.46, "Rh–Si": 2.46, "La–Si": 3.18}, "neighbours": {"La": "8 Si at 3.18 Å, 4 Mn at 3.34 Å and 4 Rh at 3.34 Å", "Mn": "4 Si at 2.46 Å, 4 Rh at 2.91 Å and 4 La at 3.34 Å", "Rh": "4 Si at 2.46 Å, 4 Mn at 2.91 Å and 4 La at 3.34 Å", "Si": "2 Mn at 2.46 Å, 2 Rh at 2.46 Å, 1 Si at 2.55 Å and 4 La at 3.18 Å"}, "lowest_mixture_of_other_formulas": [{"formula": "LaMn2Si2", "space_group": "I4/mmm", "share_of_atoms": 0.5, "formation_energy_eV_per_atom": -0.631, "structure_is_from": "the Materials Project"}, {"formula": "LaRh2Si2", "space_group": "I4/mmm", "share_of_atoms": 0.5, "formation_energy_eV_per_atom": -1.129, "structure_is_from": "the Materials Project"}], "energy_above_that_mixture_meV_per_atom": -1}, "notes_on_the_results": {"notes": ["In its magnetic order, a distortion shifts atoms by up to 0.01 Å, which is averaged out in the structure that is given."]}, "run_times": {"relaxation_and_ground_state": ["The learned potential PET-OMat, first guess at the structure, which DFT may not use (5 atoms): 7 s on 4 vCPUs (AMD EPYC).", "r²SCAN single point, 6 runs (spin-polarised): from 9 s (5 atoms, 128 k-points) to 30 s (10 atoms, 256 k-points, light settings) on 4 vCPUs (AMD EPYC), summing to 1.9 min.", "r²SCAN single point, 3 runs (10 atoms, spin-polarised): from 13 s (288 k-points, light settings) to 20 s (525 k-points) on 16 vCPUs (AMD EPYC), summing to 46 s.", "r²SCAN relaxation (5 atoms, 512 k-points, spin-polarised, 6 steps): 25 s on 4 vCPUs (AMD EPYC).", "r²SCAN relaxation (10 atoms, 240 k-points, spin-polarised, 5 steps): 19 s on 16 vCPUs (AMD EPYC).", "r²SCAN single point with band energies (10 atoms, 525 k-points, bands at 314 k-points, spin-polarised): 50 s on 16 vCPUs (AMD EPYC).", "Together these used 40 vCPU-minutes."]}}